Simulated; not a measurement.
{"formula": "BiGaO3", "space_group": "Pcca", "property": "vacancy", "of": {"defect": "Ga vacancy", "charge": 0}, "method": {"name": "r²SCAN supercell, relaxed in a fixed cell", "program": "dft", "known_error": "In 25 pure metals the vacancy's energy was 0.3 eV from the measured one on average and up to 1.1 eV off, and five vacancies other than O's in compounds with a gap were 0.2 to 1.1 eV too low; no alloy or metallic compound was checked, and of magnetic compounds only two oxides, whose O vacancies were 0.3 and 0.9 eV too high."}, "notes": ["It is in a supercell of 80 atoms that repeats every 10.9 Å.", "In the compound the chemical potential of Ga is at most its element's, and wherever it is lower, the vacancy costs less by as much.", "Only the neutral defect was calculated, though in a crystal with a gap a charged one may cost less.", "The values leave out spin–orbit coupling.", "The remaining notes are on the crystal's structure and ground state.", "The measured crystal that matches it was made under high pressure, and may be only metastable at normal pressure.", "With spin–orbit coupling a gap in r²SCAN is usually too narrow, so it needn't be nearer the real one than the gap without."], "caution": "The crystal's structure or ground state is in some doubt; see the notes after the results.", "structure": {"cell": {"a": 5.433, "b": 5.14, "c": 9.969}, "sites": [["Bi", "4d", 0.25, 0, 0.1106], ["Ga", "4e", 0.25, 0.5, 0.3573], ["O", "4c", 0, 0.3624, 0.25], ["O", "8f", 0.0973, 0.2311, 0.9479]], "relaxed_in": "r²SCAN", "starting_structure": "a measured one from the Crystallography Open Database"}, "values": {"formation_energy_with_its_atom_put_in_its_element_eV": 7.72, "the_same_with_no_atom_moved_eV": 10.35, "element_as": "α-Ga (space group Cmce)", "change_of_net_moment_muB": 1.0}, "ground_state": {"method": "r²SCAN", "program": "dft", "energy_above_hull_meV_per_atom": 16, "magnetic_order": "none"}, "notes_on_the_results": {"notes": ["Relaxing moves the nearest atoms: 4 O by between 0.47 Å inwards and 0.45 Å outwards. That counts only the distance from the site, and the whole move is up to 1.56 Å. The distances that shorten by 0.4 Å or more, to under 3.6 Å, are 1 O–O from 2.92 to 1.32 Å, 1 Bi–O from 2.69 to 2.27 Å, 1 Ga–O from 3.04 to 2.05 Å, 1 Bi–Ga from 3.75 to 3.33 Å, 1 Bi–O from 3.66 to 2.79 Å, 1 Ga–O from 3.04 to 2.58 Å and 9 more, which may include new bonds. One further Ga atom moves by 0.6 Å.", "The crystal's gap in r²SCAN is 2.40 eV, and the vacancy leaves 1.0 electrons in it, about 0.5 eV above the valence band, and 1.0 empty states in it, about 1.4 eV above the valence band. Further filled levels lie up to about 0.2 eV above the valence band.", "A learned potential (PET-OMat) gave DFT its first guess. It also pushed the atoms around this vacancy to look for other minima, and the lowest that it reached in that way led DFT to the form that counts. Such a search can miss a still lower one. Four further starting structures for DFT had a new bond between two of the vacancy's anions. Those gave no clearly lower form. Also relaxed: the same site from a starting structure with bonded anions, 0.12 eV higher (its largest move is O's 1.60 Å, its shortest new contact is O–O at 1.31 Å and its highest filled level lies about 0.4 eV above the valence band); the same site from a starting structure with bonded anions, 0.58 eV higher (its largest move is O's 0.91 Å, its shortest new contact is O–O at 1.32 Å and its highest filled level lies about 1.1 eV above the valence band); the same site from its first guess, 0.78 eV higher (its largest move is O's 0.79 Å, its shortest new contact is Bi–O at 2.14 Å and its highest filled level lies about 0.4 eV above the valence band); the same site from a starting structure with bonded anions, 0.86 eV higher.", "The remaining notes are on the crystal's structure and ground state.", "Only estimates put some other structures of this formula higher, so one may still be lower. They rest partly on a stored DFT result in the DFT code's r²SCAN+rVV10, shifted by a fit to the scale of the DFT code's r²SCAN, and partly on a structure that a learned potential relaxed, and DFT didn't.", "Without spin–orbit coupling, a wide gap in r²SCAN of an oxide of Bi is typically within about 10% of the measured edge of absorption."]}, "run_times": {"this_property": ["The learned potential PET-OMat, relaxations of a supercell with a vacancy (79 atoms, 1 defect position): 75 s on 16 vCPUs (Intel Xeon).", "r²SCAN relaxation in a fixed cell, 15 runs (9 k-points): from 54 s (79 atoms, 8 steps) to 2.4 min (79 atoms, spin-polarised, 6 steps) on 16 vCPUs (AMD EPYC), summing to 23 min.", "r²SCAN single point, 18 runs: from 48 s (79 atoms, 9 k-points, spin-polarised) to 3.4 min (79 atoms, 3×3×3 k-mesh, spin-polarised) on 16 vCPUs (AMD EPYC), summing to 24 min.", "r²SCAN single point, 2 runs (20 atoms): 10 s (36 k-points) and 18 s (108 k-points) on 4 vCPUs (AMD EPYC).", "Together these used 13 vCPU-hours.", "Its runs, timed or not, include those on the perfect crystal, but not any shared ones behind its element's energy."]}}